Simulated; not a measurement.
{"formula": "Sr5Bi2OS", "space_group": "P4/mmm", "property": "Seebeck coefficient against doping and temperature", "of": {"carriers": "electrons"}, "method": {"name": "Boltzmann equation at a constant relaxation time, on r²SCAN's bands with spin–orbit coupling and without rVV10", "program": "The DFT code and BoltzTraP2 26.3.1", "known_error": "In our tests on 18 doped crystals with gaps under 1 eV in r²SCAN, it missed 76 measured coefficients by 24 μV/K in the median, and nine in ten by under 100. Our checks add no k-points between the lines that a note describes, so a value can occasionally be off by several times what they show, above all where many bands cross near an edge, as in a supercell."}, "notes": ["Each mass is that of one parabolic band with as many electrons and the same conductivity or Seebeck coefficient. Those are of the electrons alone, and count the undoped crystal's own among them.", "The values without an axis are for grains of all orientations side by side.", "While one sign of carrier conducts, the coefficient depends on how the relaxation time changes with energy, and not on its length. The second set of values has scattering in proportion to the density of states, which in doped crystals missed measurements by more, nearly always falling short, and sometimes had the wrong sign.", "Doping only moves the Fermi level in the static crystal's bands, which is crude at 10²¹ per cm³. Phonon drag and polarons are left out, and whether the crystal can be so doped or so heated isn't calculated.", "The remaining notes are on the crystal's structure and ground state.", "Without spin–orbit coupling, the gap in r²SCAN+rVV10 of a compound of Pb, Bi or Po can be far wider than the real one, as it is in PbTe and Bi₂Te₃.", "With spin–orbit coupling a gap in r²SCAN+rVV10 is usually too narrow, so it needn't be nearer the real one than the gap without."], "caution": "Some of these results are doubtful; see the notes after them.", "values": {"net_doping_per_cm3": [1e+18, 1e+19, 1e+20, 1e+21], "seebeck_coefficient_microvolt_per_K": {"300 K": [-348, -170, -68, -37], "600 K": [-467, -278, -131, -69], "900 K": [-409, -357, -192, -97]}, "seebeck_coefficient_with_scattering_by_density_of_states_microvolt_per_K": {"300 K": [-287, -109, -16, -2], "600 K": [-380, -190, -47, 4], "900 K": [-263, -250, -85, 0]}, "seebeck_coefficient_by_axis_microvolt_per_K": {"a": {"300 K": [-345, -166, -62, -37], "600 K": [-459, -269, -124, -72], "900 K": [-380, -348, -186, -102]}, "c": {"300 K": [-378, -207, -91, -37], "600 K": [-523, -331, -159, -59], "900 K": [-567, -398, -214, -78]}}, "conductivity_over_relaxation_time_1e18_per_ohm_m_s": {"300 K": [0.1, 0.95, 7.3, 43], "600 K": [0.084, 0.81, 6.7, 41], "900 K": [0.084, 0.68, 5.9, 39]}, "conductivity_over_relaxation_time_by_axis_1e18_per_ohm_m_s": {"a": {"300 K": [0.14, 1.3, 8.8, 48], "600 K": [0.11, 1.0, 8.0, 47], "900 K": [0.11, 0.84, 7.1, 45]}, "c": {"300 K": [0.028, 0.29, 4.2, 33], "600 K": [0.034, 0.35, 3.9, 30], "900 K": [0.039, 0.35, 3.6, 26]}}, "undoped_seebeck_coefficient_microvolt_per_K": {"300 K": 250, "600 K": 130, "900 K": 82}, "undoped_seebeck_coefficient_with_scattering_by_density_of_states_microvolt_per_K": {"300 K": 376, "600 K": 231, "900 K": 200}, "undoped_seebeck_coefficient_by_axis_microvolt_per_K": {"a": {"300 K": 294, "600 K": 181, "900 K": 132}, "c": {"300 K": -463, "600 K": -554, "900 K": -492}}, "undoped_conductivity_over_relaxation_time_1e18_per_ohm_m_s": {"300 K": 1e-06, "600 K": 0.0029, "900 K": 0.054}, "undoped_conductivity_over_relaxation_time_by_axis_1e18_per_ohm_m_s": {"a": {"300 K": 1.5e-06, "600 K": 0.0041, "900 K": 0.074}, "c": {"300 K": 1.8e-07, "600 K": 0.0006, "900 K": 0.013}}, "undoped_carriers_of_each_sign_per_cm3": {"300 K": 4100000000000.0, "600 K": 1.4e+16, "900 K": 3.2e+17}, "fermi_level_above_the_conduction_band_bottom_eV": {"300 K": [-0.04, 0.04, 0.18, 0.46], "600 K": [-0.14, -0.02, 0.15, 0.45], "900 K": [-0.28, -0.1, 0.11, 0.42]}, "conductivity_mass_in_electron_masses": {"300 K": [0.28, 0.3, 0.39, 0.66], "600 K": [0.34, 0.35, 0.42, 0.69], "900 K": [0.41, 0.42, 0.48, 0.73]}, "seebeck_mass_in_electron_masses": {"300 K": [0.32, 0.34, 0.5, 1.2], "600 K": [0.41, 0.43, 0.55, 1.2], "900 K": [0.53, 0.54, 0.64, 1.2]}, "highest_power_factor_over_relaxation_time_1e10_W_per_m_K2_s": {"300 K": 5.8, "600 K": 19, "900 K": 36}, "doping_at_that_power_factor_per_cm3": {"300 K": 9e+20, "600 K": 1e+21, "900 K": 1e+21}, "seebeck_coefficient_at_that_power_factor_microvolt_per_K": {"300 K": -39, "600 K": -69, "900 K": -97}, "with_a_coefficient_of_at_least_100_microvolt_per_K": {"highest_power_factor_over_relaxation_time_1e10_W_per_m_K2_s": {"300 K": 3.2, "600 K": 13, "900 K": 36}, "doping_at_that_power_factor_per_cm3": {"300 K": 4e+19, "600 K": 2e+20, "900 K": 9e+20}, "seebeck_coefficient_at_that_power_factor_microvolt_per_K": {"300 K": -101, "600 K": -101, "900 K": -101}}, "gap_of_these_bands_eV": 0.71}, "structure": {"cell": {"a": 4.886, "c": 11.716}, "sites": [["Sr", "1a", 0, 0, 0], ["Sr", "2e", 0, 0.5, 0.5], ["Sr", "2h", 0.5, 0.5, 0.2458], ["Bi", "2g", 0, 0, 0.2895], ["O", "1d", 0.5, 0.5, 0.5], ["S", "1c", 0.5, 0.5, 0]], "relaxed_in": "r²SCAN+rVV10", "starting_structure": "a calculated one from the Alexandria database"}, "ground_state": {"method": "r²SCAN+rVV10", "program": "dft", "energy_above_hull_meV_per_atom": 76, "magnetic_order": "none"}, "notes_on_the_results": {"notes": ["The undoped crystal's own electrons and holes change the coefficient by 10 μV/K or more up to 10¹⁸ per cm³ at 900 K, and the second set's often at heavier doping and lower temperature too. Those values hang on the gap, and on giving electrons and holes the same relaxation time. r²SCAN usually makes a gap too narrow. HSE06 gives these bands a gap of 0.90 eV.", "The bands have a gap of 0.71 eV, against a gap of 1.24 eV without spin–orbit coupling.", "Within 0.3 eV of their bottom, the conduction bands have minima at Γ (one valley) and at Γ (one valley, 0.12 eV higher).", "The sums count the calculated bands' states within 1.2 eV of the band edges, with BoltzTraP2's limit on the Fermi function's argument (fd._FD_XMAX) set to 60. For the second set, our script finds the mean squared velocity at each energy in bins of 0.005 meV, on up to eight randomly shifted k-meshes.", "BoltzTraP2 interpolated the bands from 258 k-points that symmetry leaves distinct, and misses further points near the edges by about 1 meV. The crystal's lattice planes lie up to 11.7 Å apart, so each k-point near a band edge was put on a line of 16 across the zone, at right angles to those planes. As a check, the sums were repeated with lines of half as many, and with a Fourier series that is smoother from one line to the next, each time with other random shifts. That changes the given tables of Seebeck coefficients and conductivities by 4% or less, with a coefficient's size taken as at least 86 μV/K and at most 500.", "The undoped values hang on the gap, and the coefficient above all on the assumption that electrons and holes have the same relaxation time. At 300 and 600 K they hold only for a perfect crystal, since a real one's defects can outnumber so few carriers.", "The highest power factor is sought among the dopings of 10¹⁷ to 10²¹ per cm³ that give the coefficient the carriers' own sign, and leave the Fermi level within 0.5 eV of the gap. At 600 and 900 K it is still rising at one of those limits. At 300, 600 and 900 K its coefficient is under 100 μV/K in size, so the carriers' own conduction of heat would leave a poor thermoelectric."]}, "run_times": {"this_property": ["r²SCAN single point, 2 runs (9 atoms): 7 s (32 k-points) and 11 s (128 k-points) on 4 vCPUs (AMD EPYC).", "r²SCAN single point with band energies, 2 runs (9 atoms, 32 k-points): 8 s (bands at 7 k-points) and 16 s (bands at 46 k-points) on 4 vCPUs (AMD EPYC).", "r²SCAN+SOC single point with band energies, 4 runs (9 atoms, 32 k-points): from 12 s (bands at 28 k-points) to 21 s (bands at 32 k-points) on 16 vCPUs (Intel Xeon), summing to 74 s.", "r²SCAN+SOC single point with band energies (9 atoms, 32 k-points, bands at 164 k-points): 71 s on 16 vCPUs (Intel Xeon).", "BoltzTraP2, band interpolation and Boltzmann transport, 3 runs (9 atoms, 8 bands): from 9 s (258 irreducible k-points) to 14 s (166 irreducible k-points) on 4 vCPUs (Intel Xeon), summing to 33 s.", "BoltzTraP2, band interpolation and search for valleys (9 atoms, 8 bands, 100 irreducible k-points): 5 s on 4 vCPUs (Intel Xeon).", "Together these used 44 vCPU-minutes."]}}